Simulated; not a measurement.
{"formula": "C6H16Br6N4O4Re", "space_group": "P-1", "property": "Bader charges", "method": {"name": "r²SCAN+rVV10, with Bader's analysis of the density", "program": "our DFT code", "known_error": "In our tests on over 100 crystals, our DFT code's and VASP's mean charges of an element differed by 0.01 e in the median, and by about 0.3 e at most, in perchlorates, where our DFT code's match a calculation with all the electrons."}, "notes": ["Sites are numbered by element in the order of the structure's list, and are given only where an element's atoms differ by 0.05 e or more.", "A Bader charge is not an oxidation state: in a salt it's usually smaller, and in an alloy it also counts how the atoms share the space.", "Our own script averages the atoms' charges, and gives any maximum of the density on a bond between two like atoms of a non-metal or metalloid to those atoms.", "The values leave out spin–orbit coupling.", "The remaining notes are on the crystal's structure and ground state.", "Without a U, the gap in r²SCAN+rVV10 of a compound with moments on an open d shell can be several times too narrow.", "With spin–orbit coupling a gap in r²SCAN+rVV10 is usually too narrow, so it needn't be nearer the real one than the gap without.", "The magnetic orders were compared without spin–orbit coupling, which is strong on Re, and can change which is lowest.", "r²SCAN+rVV10 can choose the wrong magnetic order, or give one to a crystal that really has none."], "caution": "The crystal's structure or ground state is in some doubt; see the notes after the results.", "structure": {"cell": {"a": 8.505, "b": 8.329, "c": 7.917, "alpha": 112.53, "beta": 110.8, "gamma": 95.59}, "sites": [["N", "2i", 0.3317, 0.6057, 0.559], ["N", "2i", 0.4654, 0.6654, 0.395], ["H", "2i", 0.1683, 0.5774, 0.8716], ["H", "2i", 0.1685, 0.7851, 0.5484], ["H", "2i", 0.2757, 0.4309, 0.8528], ["H", "2i", 0.3466, 0.1666, 0.8565], ["H", "2i", 0.2959, 0.5591, 0.6481], ["H", "2i", 0.3397, 0.8603, 0.3347], ["H", "2i", 0.522, 0.3162, 0.9662], ["H", "2i", 0.4508, 0.324, 0.6693], ["Re", "1a", 0, 0, 0], ["C", "2i", 0.2677, 0.7327, 0.5077], ["C", "2i", 0.3519, 0.7702, 0.4037], ["C", "2i", 0.4524, 0.5645, 0.4896], ["O", "2i", 0.2665, 0.5442, 0.844], ["O", "2i", 0.4043, 0.2723, 0.8553], ["Br", "2i", 0.0962, 0.1169, 0.3749], ["Br", "2i", 0.059, 0.3181, 0.0416], ["Br", "2i", 0.3096, 0.0012, 0.0488]], "relaxed_in": "r²SCAN+rVV10", "starting_structure": "a measured one from the Crystallography Open Database"}, "values": {"mean_charges_e": {"N": -1.34, "H": 0.49, "Re": 1.5, "C": 0.67, "O": -1.25, "Br": -0.52}, "charges_of_unlike_sites_e": {"H1": 0.61, "H2": 0.18, "H3": 0.64, "H4": 0.61, "H5": 0.56, "H6": 0.17, "H7": 0.63, "H8": 0.55, "C1": 0.44, "C2": 0.44, "C3": 1.14}, "mean_basin_volumes_Å3": {"N": 13.7, "H": 3.0, "Re": 14.9, "C": 9.7, "O": 18.5, "Br": 35.3}}, "ground_state": {"method": "r²SCAN+rVV10", "program": "our DFT code", "energy_above_hull_meV_per_atom": 142, "magnetic_order": "ferromagnetic", "kind_of_order_is_decided_in_this_method": false}, "notes_on_the_results": {"notes": ["The remaining notes are on the crystal's structure and ground state.", "The magnetic order is undecided, since the lowest states are too close to rank with confidence. The spins lie 7.9 Å or more apart and hardly couple, so they would be paramagnetic at all but the lowest temperatures.", "The gap depends on the order: in r²SCAN+rVV10 and on the same k-points, another state, with opposed spins and no net moment, has a gap that is 0.11 eV wider."]}, "run_times": {"this_property": ["Our DFT code, r²SCAN+rVV10 single point with Bader charges (37 atoms, 96 k-points, spin-polarised): 77 s on 16 vCPUs (AMD EPYC)."]}}